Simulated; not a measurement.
{"formula": "La2NiAlO6", "space_group": "C2/m", "property": "refractive index and optical absorption", "method": {"name": "r²SCAN+U by independent particles, moved to HSE06's gap, without excitons, local fields, phonons or spin–orbit coupling", "program": "dft", "known_error": "We have no test on magnets, and in our tests on 54 other crystals with direct gaps over 1.2 eV, it missed the refractive index measured below the gap by 3% on average."}, "notes": ["HSE06 can hold up moments and open a false gap in a compound that is really a metal, as many with one d electron or a mixed valence are.", "The onsets share the error of HSE06's gap. In our tests on 44 magnetic insulators of 3d metals, HSE06 missed the measured gap, mostly an edge of absorption, by 0.7 eV on average, and was usually too wide.", "Coordinates of k are in the reciprocal axes of the conventional cell.", "The remaining notes are on the crystal's structure and ground state.", "In our tests on oxides, the gap in r²SCAN with a U missed measured ones by 0.5 eV on average, and was about as often too wide as too narrow.", "r²SCAN+U can choose the wrong magnetic order, or give one to a crystal that really has none."], "caution": "Some of these results are doubtful; see the notes after them.", "values": {"refractive_index_at_long_wavelengths": 2.3, "electronic_permittivity": 5.27, "refractive_index_at_589_nm": 2.56, "refractive_index_at_589_nm_by_polarisation": {"at 57° from c": 2.38, "along b": 2.57, "at 23° from a": 2.72}, "birefringence_at_long_wavelengths": 0.289, "birefringence_at_589_nm": 0.342, "abbe_number": null, "onset_of_direct_absorption_at_1_per_μm_eV": 2.24, "onset_above_band_gap_eV": 0.23, "onset_of_direct_absorption_at_10_per_μm_eV": 2.92, "direct_absorption_at_589_nm_per_μm": 0, "efficiency_of_an_ideal_solar_cell_0.5_μm_thick_by_direct_absorption_percent": 15.4}, "structure": {"cell": {"a": 9.422, "b": 5.333, "c": 5.379, "beta": 123.86}, "sites": [["La", "4i", 0.2518, 0, 0.7556], ["Ni", "2a", 0, 0, 0], ["Al", "2d", 0, 0.5, 0.5], ["O", "4i", 0.2647, 0, 0.3198], ["O", "8j", 0.0309, 0.2493, 0.7825]], "relaxed_in": "r²SCAN+U (U = 2.4 eV on Ni)", "starting_structure": "a calculated one from the Alexandria database"}, "ground_state": {"method": "r²SCAN+U", "program": "dft", "energy_above_hull_meV_per_atom": 41, "magnetic_order": "ferromagnetic"}, "notes_on_the_results": {"notes": ["Every transition is moved up by 1.45 eV, which makes the least direct gap 2.24 eV, as in HSE06. The band gap in HSE06 is 2.01 eV, and without phonons nothing is absorbed between the two.", "The transition across r²SCAN+U's least direct gap, at a point near k = (1, 0.43, −0.41), is weak: its Kane energy 2|p|²/m is 0.12 eV, as a mean over polarisations. No transition at that point up to 3.0 eV higher has a mean Kane energy of 1 eV.", "Some polarisation reaches 1 per μm at 2.24 eV, and at 2.35 eV all of them do, a spread of 0.11 eV. The first polarisation lies nearly perpendicular to the bc plane and the last along b, 90° apart.", "Up to 9 eV, the mean ε₂, smoothed, has peaks of 4.6 at 3.4 eV, 2.6 at 5.3 eV and 5.1 at 7.6 eV.", "The mean index rises by 0.0921 from 656 to 486 nm, for an Abbe number of 17.0, which doesn't count, since the crystal absorbs at or near those wavelengths.", "Sunlight (AM1.5G) offers 14.4 mA/cm² above the band gap of 2.01 eV, of which a film 500 nm thick on a mirror, with no reflection at its front, absorbs 9.9 by direct transitions. With only the radiative loss of a perfect absorber with that gap, a film's efficiency would be 15.4%. That is as uncertain as the absorption near the edge.", "The shift exceeds the gap that it corrects, so the strength of the absorption near the edge is uncertain. Where that absorption is strong, the index is uncertain too, even at long wavelengths. In a magnet one shift for all transitions is crude, and those within an ion's own shell, which colour many such crystals, are missing. r²SCAN+U misplaces the f levels of La, so the transitions from or to them are unreliable.", "The remaining notes are on the crystal's structure and ground state.", "The crystal's relaxation began in space group P2_1/c with 20 atoms in the primitive cell, and ended within 0.03 Å of the higher symmetry of space group C2/m."]}, "run_times": {"this_property": ["HSE06 single point with band energies (10 atoms, 4×4×4 k-mesh, bands at 5 k-points, spin-polarised): 33 s on 16 vCPUs (AMD EPYC).", "r²SCAN+U single point with independent-particle optics, 2 runs (10 atoms, 7×7×7 k-mesh, spin-polarised): 25 s (1 k-point for the optics, 42 empty bands) and 4.2 min (56 empty bands) on 16 vCPUs (AMD EPYC).", "Together these used 83 vCPU-minutes."]}}